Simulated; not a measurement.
{"title": "BH₃(g) → BH₂* + H*, at the two atoms of one dimer (bare Si and bare Si) on Si(001)-2×1, with one Ge atom in the nearest like top site that isn't bonded to the site", "sort": "dissociative adsorption", "process": "epitaxy on Si from the vapour, or its doping, pretreatment or contamination", "equation": "BH₃(g) → BH₂* + H*", "surface": "Si(001)-2×1, with one Ge atom in the nearest like top site that isn't bonded to the site: rows of dimers, eight to a cell. It is clean. The site is the two atoms of one dimer (Si and Si), which are bare. In the equation, * marks a group on the surface.", "molecules": ["borane"], "series": [{"series": "dissociative adsorption, as a guest atom changes (reaction: BH₃(g) → BH₂* + H*; crystal: Si; face: (001)-2×1; cover of the other sites: none; at the two atoms of one dimer (bare Si and bare Si))", "what_changes": "a guest atom", "here": "with one Ge atom in the nearest like top site that isn't bonded to the site"}, {"series": "dissociative adsorption, as the reaction changes (crystal: Si; face: (001)-2×1; cover of the other sites: none; a guest atom: with one Ge atom in the nearest like top site that isn't bonded to the site; at the two atoms of one dimer (bare Si and bare Si))", "what_changes": "the reaction", "here": "BH₃(g) → BH₂* + H*"}], "method": {"slab": "The slab has 7 atomic layers, and was built at the bulk's r²SCAN+rVV10 lattice constants. Its lowest two layers are held, as is the underside's ending of H. The top's reconstruction and cover were chosen, and weren't tested against others. For this record DFT relaxed all but the 64 held atoms of the slab's 144 (GeSi₁₁₁H₃₂), in a periodic cell of 15.37 by 15.37 Å at 90° (2.36 nm²) that is 25 Å high.", "dft": "Plane-wave PAW DFT in our DFT code, with a cutoff of 510 eV (around which the plane waves fade out), the single k-point (0.25, 0.25), Gaussian smearing of 0.02 eV and a dipole correction. Each gas is one molecule in a box, at the same cutoff. Structures were converged on r²SCAN+rVV10's own forces, to 0.03 eV/Å unless a doubt says otherwise, by our optimiser, in which a learned potential only chooses the next point. Each energy is then a single point with a search for lower electronic states, magnetic ones included. The values in HSE06-D3(BJ), rev-vdW-DF2 and RPBE are such single points on r²SCAN+rVV10's structures, and not those methods' own minima or saddles. RPBE has no dispersion term, so can put a state that dispersion binds, as it does a large adsorbed molecule, far too high.", "search": "Paths were searched with the potential PET-MAD (PET-MAD-S 1.6, learned from r²SCAN without spin), with D3(BJ) added. From 2 choices of reacting atoms it relaxed 218 poses with the bonds half made, tried to climb from 29 of them to saddles, and drove the bonds from 20 other starts, and found 18 paths, repeats included. Some of those tries were on this slab with its other bare atoms of group IV capped by H, since the potential can let them catch the fragments. A saddle from there was only a first guess on the bare slab. 3 of the lowest paths were then tried in DFT. The record gives one that runs downhill from the gas if there is one, and otherwise the lowest, preferring those without side reactions. Each saddle has a negative curvature in DFT, and was followed down on both sides. A lower path, or another reaction altogether, may exist. Any barrier between the gas and the path's start wasn't searched for in DFT.", "zero_point_terms": "They are harmonic, from the vibrations of 10 atoms at and around the reacting bonds, with all the others held. Each is for r²SCAN+rVV10's own states, and needn't suit a method whose value is between others.", "warnings": "The optimiser's points go through the program's interface for dynamics, which can warn of a trajectory's energy whenever the search jumps to an unrelated structure. A real change of electronic state at a given structure shows against its single point, and is then listed as a doubt."}, "known_errors": ["This sort of step missed our check against measurements. Against 3 measured activation energies of hydrides' and HCl's sticking on Si(001) and Ge(001), with zero-point terms added and the lowest of our mechanisms for each, r²SCAN+rVV10 was off by 0.33 eV on average (98% of their mean size), and too low in each. On the same structures the error was 0.26 eV (77%) in HSE06-D3(BJ), 0.21 eV (62%) in rev-vdW-DF2, 0.19 eV (57%) in RPBE. An apparent activation energy of sticking is only a rough measure of the saddle's energy from the gas.", "In 94 random steps of this kind, a second search with two to four times the tries found a path more than 0.1 eV lower, or one with no barrier, in 6, where barriers averaged 1.0 eV. Six slower ones hadn't ended, and neither search can find a mechanism that wasn't among its routes.", "On our structures, mostly of non-metals, VASP's single points repeated 133 of r²SCAN+rVV10's barriers to 0.008 eV on average (1% of their mean size), and 159 reaction energies to 0.012 eV (1%). A finer k-mesh moved such values by under 0.01 eV on average (under 1%), and by 0.17 eV at most.", "Energies are electronic ones, extrapolated to no smearing, with no zero-point, thermal or entropy terms and no spin–orbit coupling. They hold for this slab and coverage, and the slab's size wasn't varied for this case."], "doubts": ["Some of these results are doubtful; see the notes after them."], "reacting_bonds": {"site_and_mechanism": "BH₂ goes to a surface Si atom and H to the other", "bonds_to_form": ["B145–Si12", "H146–Si11"], "bonds_to_break": ["B145–H146"]}, "outcome": "One saddle was found on the path.", "values": [{"quantity": "barrier", "definition": "The energy of the saddle less that of the path's start.", "eV": {"r²SCAN+rVV10": 0.08, "HSE06-D3(BJ)": 0.09, "rev-vdW-DF2": 0.08, "RPBE": 0.08}, "agreement": "The slab's 3 methods with dispersion span 0.01 eV.", "zero_point_term_to_add_eV": {"r²SCAN+rVV10": -0.05}}, {"quantity": "saddle's energy from the gas", "definition": "The energy of the saddle less that of the reactants apart. It's negative where the saddle lies below the gas's level.", "eV": {"r²SCAN+rVV10": -2.1, "HSE06-D3(BJ)": -2.04, "rev-vdW-DF2": -1.87, "RPBE": -1.55}, "agreement": "The slab's 3 methods with dispersion agree on the sign, and span 0.23 eV, or 11% of r²SCAN+rVV10's value. RPBE, without dispersion, has the same sign as r²SCAN+rVV10.", "zero_point_term_to_add_eV": {"r²SCAN+rVV10": 0.06}}, {"quantity": "reverse barrier", "definition": "The energy of the saddle less that of the path's end.", "eV": {"r²SCAN+rVV10": 0.03, "HSE06-D3(BJ)": 0.01, "rev-vdW-DF2": 0.03, "RPBE": 0.04}, "agreement": "The slab's 3 methods with dispersion span 0.02 eV.", "zero_point_term_to_add_eV": {"r²SCAN+rVV10": -0.01}}, {"quantity": "adsorption energy", "definition": "The energy of the path's start less that of the reactants apart. It's negative where the gas binds. In that state Si12–B145 formed already, though none of the step's bonds has parted. Only places near the reacting sites were searched.", "eV": {"r²SCAN+rVV10": -2.18, "HSE06-D3(BJ)": -2.13, "rev-vdW-DF2": -1.95, "RPBE": -1.63}, "agreement": "The slab's 3 methods with dispersion agree on the sign, and span 0.23 eV, or 11% of r²SCAN+rVV10's value. RPBE, without dispersion, has the same sign as r²SCAN+rVV10.", "zero_point_term_to_add_eV": {"r²SCAN+rVV10": 0.1}}, {"quantity": "reaction energy", "definition": "The energy of the path's end less that of the reactants apart. It's negative where the step releases energy. The product is the minimum in which this path ends, and may not be the lowest.", "eV": {"r²SCAN+rVV10": -2.13, "HSE06-D3(BJ)": -2.06, "rev-vdW-DF2": -1.9, "RPBE": -1.59}, "agreement": "The slab's 3 methods with dispersion agree on the sign, and span 0.23 eV, or 11% of r²SCAN+rVV10's value. RPBE, without dispersion, has the same sign as r²SCAN+rVV10.", "zero_point_term_to_add_eV": {"r²SCAN+rVV10": 0.07}}, {"quantity": "reaction energy to the lowest product found", "definition": "The same equation's energy, to the lowest product of a separate search over sites and conformers, which a learned potential proposed and DFT relaxed. No path to that product was calculated. This case's series take this value. Its route or site, before it relaxed: BH₂ goes to a surface Si atom and H to the other. In it Si11 is bonded to H146, Si23, Si27 and Si12; Si12 is bonded to B145, Si24, Si11 and Si28; B145 is bonded to H147, H148, Si12, Si28 and Si16; H146 is bonded to Si11.", "eV": {"r²SCAN+rVV10": -2.44, "HSE06-D3(BJ)": -2.32, "rev-vdW-DF2": -2.21, "RPBE": -1.81}, "agreement": "The slab's 3 methods with dispersion agree on the sign, and span 0.23 eV, or 9% of r²SCAN+rVV10's value. RPBE, without dispersion, has the same sign as r²SCAN+rVV10."}], "notes": ["No rate is given, since the barrier or the vibrations that were calculated don't support one.", "HSE06-D3(BJ)'s values are less sure, since the program warned of the surface before the step, the path's start, the saddle and the path's end (dispersion reference change)."], "states": {"about": "All of these are r²SCAN+rVV10's, unless a key names another method. An atom's number is its place in the cell, and a bonded neighbour is any atom within about 1.3 times the sum of the covalent radii, which at a saddle can be a mere contact. Energies count from the surface before the step, with any arriving gas far away. An imaginary wavenumber is from DFT's curvature along a direction that the optimiser's model gave, so its size is a lower limit. Stiff vibrations are the harmonic ones above 1300 cm⁻¹, of the atoms around the reacting bonds alone. Bader's charges are left out where their basins were doubtful, and on a slab with covalent bonds between like atoms, where their signs can mislead. Löwdin's are on another scale, and are too positive by the electrons that their orbitals miss, as their mean shows. A slab's gap and edges are those of the whole thin slab at its k-points, surface states and underside included, so they aren't the material's own. Those points omit Γ, so they can overstate even the slab's gap, and serve only to compare states. Where a molecule has no bound empty level, its LUMO is a state of its box. The dipole is the whole cell's, and is positive where its positive end is on top.", "in_order": [{"state": "the surface before the step", "is": "a minimum", "bonded_neighbours_Å": {"Si11": "Si23 2.32, Si27 2.33, Si12 2.34", "Si12": "Si11 2.34, Si28 2.39, Si24 2.39"}, "loewdin_charges_e": {"Si11": 0.24, "Si12": -0.13, "mean of all atoms": 0.04}, "gap_eV": {"r²SCAN+rVV10": 0.59, "HSE06-D3(BJ)": 0.97}, "band_edges_from_the_vacuum_eV": {"r²SCAN+rVV10": {"highest_filled": -5.33, "lowest_empty": -4.74}, "HSE06-D3(BJ)": {"highest_filled": -5.49, "lowest_empty": -4.53}}, "dipole_e_Å": -0.3}, {"state": "the arriving gas", "is": "a molecule of BH₃", "lengths_Å": {"B145–H146": 1.19}, "stiff_vibrations_per_cm": [2560, 2691, 2692], "bonded_neighbours_Å": {"B145": "H147 1.19, H148 1.19, H146 1.19", "H146": "B145 1.19"}, "loewdin_charges_e": {"B145": 0.02, "H146": 0.06, "mean of all atoms": 0.05}, "homo_lumo_gap_eV": {"r²SCAN+rVV10": 6.27, "HSE06-D3(BJ)": 7.17}}, {"state": "the path's start", "is": "a minimum", "energy_eV": -2.18, "lengths_Å": {"B145–Si12": 2.03, "H146–Si11": 1.61, "B145–H146": 1.42}, "stiff_vibrations_per_cm": [1325, 1707, 2531, 2627], "bonded_neighbours_Å": {"Si11": "H146 1.61, B145 2.28, Si23 2.34, Si27 2.35, Si12 2.36", "Si12": "B145 2.03, Si28 2.34, Si24 2.34, Si11 2.36", "B145": "H147 1.20, H148 1.20, H146 1.42, Si12 2.03, Si11 2.28", "H146": "B145 1.42, Si11 1.61"}, "loewdin_charges_e": {"Si11": 0.3, "Si12": 0.16, "B145": -0.48, "H146": 0.09, "mean of all atoms": 0.04}, "gap_eV": {"r²SCAN+rVV10": 0.64, "HSE06-D3(BJ)": 1.02}, "dipole_e_Å": -0.35, "other_bonds_since_the_reactants": "Si11–B145 formed"}, {"state": "the saddle", "is": "a saddle", "energy_eV": -2.1, "lengths_Å": {"B145–Si12": 1.97, "H146–Si11": 1.52, "B145–H146": 1.94}, "angles_deg": {"H146–B145–Si12": 103, "B145–H146–Si11": 91}, "imaginary_wavenumber_per_cm": 279, "stiff_vibrations_per_cm": [2020, 2562, 2660], "bonded_neighbours_Å": {"Si11": "H146 1.52, Si23 2.35, Si27 2.35, Si12 2.43, B145 2.48", "Si12": "B145 1.97, Si28 2.35, Si24 2.35, Si11 2.43", "B145": "H147 1.19, H148 1.19, Si12 1.97, Si11 2.48", "H146": "Si11 1.52"}, "loewdin_charges_e": {"Si11": 0.21, "Si12": 0.19, "B145": -0.34, "H146": 0.02, "mean of all atoms": 0.04}, "gap_eV": {"r²SCAN+rVV10": 0.65, "HSE06-D3(BJ)": 1.03}, "dipole_e_Å": -0.33}, {"state": "the path's end", "is": "a minimum", "energy_eV": -2.13, "lengths_Å": {"B145–Si12": 1.94, "H146–Si11": 1.5, "B145–H146": 2.51}, "stiff_vibrations_per_cm": [2127, 2567, 2665], "bonded_neighbours_Å": {"Si11": "H146 1.50, Si23 2.36, Si27 2.36, Si12 2.47", "Si12": "B145 1.94, Si28 2.35, Si24 2.35, Si11 2.47", "B145": "H147 1.19, H148 1.19, Si12 1.94", "H146": "Si11 1.50"}, "loewdin_charges_e": {"Si11": 0.19, "Si12": 0.21, "B145": -0.27, "H146": -0.02, "mean of all atoms": 0.04}, "gap_eV": {"r²SCAN+rVV10": 0.65, "HSE06-D3(BJ)": 1.02}, "dipole_e_Å": -0.32}]}, "structures": {"about": "Positions in Å of the reacting groups and the atoms that hold them, with the vacuum along +z. The slab is periodic in its plane, so two bonded atoms may be printed a cell apart. The minima and saddles are r²SCAN+rVV10's.", "the path's start": "Si11 8.47 7.68 14.74; Si12 10.82 7.68 14.99; Si23 7.80 5.64 13.81; Si24 11.43 5.77 13.77; Si27 7.81 9.73 13.80; Si28 11.42 9.59 13.77; B145 9.69 7.68 16.67; H146 8.31 7.68 16.34; H147 9.70 8.72 17.26; H148 9.69 6.64 17.26", "the saddle": "Si11 8.38 7.68 14.86; Si12 10.80 7.68 14.98; Si23 7.81 5.67 13.80; Si24 11.42 5.77 13.76; Si27 7.82 9.70 13.79; Si28 11.41 9.59 13.76; B145 9.98 7.68 16.76; H146 8.08 7.68 16.36; H147 9.82 8.72 17.33; H148 9.82 6.63 17.32", "the path's end": "Si11 8.34 7.68 14.94; Si12 10.81 7.68 14.99; Si23 7.81 5.69 13.80; Si24 11.42 5.77 13.75; Si27 7.82 9.68 13.80; Si28 11.42 9.59 13.75; B145 10.29 7.67 16.86; H146 7.83 7.68 16.35; H147 10.08 8.71 17.41; H148 10.08 6.63 17.41"}, "notes_on_the_results": {"doubts": ["The program warned of the lowest product in HSE06-D3(BJ) (dispersion reference change)."]}, "run_times": ["relaxations with the learned potential PET-MAD and D3(BJ) (144 atoms): 27 s on 8 vCPUs (Intel Xeon).", "r²SCAN+rVV10 relaxation in our DFT code, with the learned potential PET-MAD choosing the steps, 9 runs (144 to 148 atoms): 50 to 445 s each on 16 vCPUs (AMD EPYC, Intel Xeon).", "r²SCAN+rVV10 single point in our DFT code, with a search for lower electronic states, 12 runs (144 to 148 atoms): 134 to 324 s each on 16 vCPUs (AMD EPYC, AMD EPYC 9755).", "search for the step's paths with the learned potential PET-MAD and D3(BJ), 2 runs (148 to 162 atoms): 1,892 to 3,345 s each on 16 vCPUs (AMD EPYC, Intel Xeon).", "r²SCAN+rVV10 relaxation of a molecule in our DFT code, with the learned potential PET-MAD choosing the steps (4 atoms): 18 s on 8 vCPUs (AMD EPYC).", "r²SCAN+rVV10 single point of a molecule in our DFT code, with a search for lower electronic states (4 atoms): 20 s on 8 vCPUs (AMD EPYC).", "r²SCAN+rVV10 search for saddles and their ends in our DFT code, with the learned potential PET-MAD choosing the steps (148 atoms): 802 s on 16 vCPUs (Intel Xeon).", "search for the lowest product with the learned potential PET-MAD and D3(BJ) (148 atoms): 303 s on 16 vCPUs (Intel Xeon).", "rev-vdW-DF2 single point in our DFT code, with a search for lower electronic states, 2 runs (144 to 148 atoms): 53 to 169 s each on 16 vCPUs (AMD EPYC, AMD EPYC 9755).", "RPBE single point in our DFT code, with a search for lower electronic states, 2 runs (144 to 148 atoms): 45 to 102 s each on 16 vCPUs (AMD EPYC, AMD EPYC 9755).", "HSE06-D3(BJ) single point in our DFT code, with a search for lower electronic states (148 atoms): 22 s on one H100.", "rev-vdW-DF2 single point of a molecule in our DFT code, with a search for lower electronic states (4 atoms): 9 s on 8 vCPUs (AMD EPYC).", "RPBE single point of a molecule in our DFT code, with a search for lower electronic states (4 atoms): 6 s on 8 vCPUs (AMD EPYC).", "HSE06-D3(BJ) single point of a molecule in our DFT code, with a search for lower electronic states (4 atoms): 12 s on 8 vCPUs (AMD EPYC).", "HSE06-D3(BJ) single point in our DFT code, with a search for lower electronic states (144 atoms): 19 s on one H200.", "rev-vdW-DF2 single points on 3 structures in our DFT code, with a search for lower electronic states (148 atoms): 255 s on 16 vCPUs (AMD EPYC).", "RPBE single points on 3 structures in our DFT code, with a search for lower electronic states (148 atoms): 147 s on 16 vCPUs (AMD EPYC).", "HSE06-D3(BJ) single points on 3 structures in our DFT code, with a search for lower electronic states (148 atoms): 62 s on one H200.", "r²SCAN+rVV10 force constants by finite differences in our DFT code, 4 runs (144 to 148 atoms): 432 to 699 s each on 16 vCPUs (AMD EPYC).", "r²SCAN+rVV10 force constants by finite differences in our DFT code (4 atoms): 39 s on 8 vCPUs (AMD EPYC)."]}